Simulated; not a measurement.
{"formula": "SrRhGa4", "space_group": "Pmma", "property": "Bader charges", "method": {"name": "r²SCAN, with Bader's analysis of the density", "program": "our DFT code", "known_error": "In our tests on over 100 crystals, our DFT code's and VASP's mean charges of an element differed by 0.01 e in the median, and by about 0.3 e at most, in perchlorates, where our DFT code's match a calculation with all the electrons."}, "notes": ["Sites are numbered by element in the order of the structure's list, and are given only where an element's atoms differ by 0.05 e or more.", "A Bader charge is not an oxidation state: in a salt it's usually smaller, and in an alloy it also counts how the atoms share the space.", "Our own script averages the atoms' charges, and gives any maximum of the density on a bond between two like atoms of a non-metal or metalloid to those atoms.", "Electrons between the atoms, as in an electride, count as an atom's unless the density has a maximum there."], "structure": {"cell": {"a": 7.859, "b": 4.089, "c": 7.232}, "sites": [["Sr", "2e", 0.25, 0, 0.3871], ["Rh", "2e", 0.25, 0, 0.8183], ["Ga", "2a", 0, 0, 0], ["Ga", "2f", 0.25, 0.5, 0.0558], ["Ga", "4j", 0.0658, 0.5, 0.7077]], "relaxed_in": "r²SCAN", "starting_structure": "a calculated one from the Alexandria database"}, "values": {"mean_charges_e": {"Sr": 1.33, "Rh": -1.13, "Ga": -0.05}, "charges_of_unlike_sites_e": {"Ga1": 0.26, "Ga2": -0.12, "Ga3": -0.17}, "mean_basin_volumes_Å3": {"Sr": 18.8, "Rh": 20.4, "Ga": 19.3}}, "ground_state": {"method": "r²SCAN", "program": "our DFT code", "energy_above_hull_meV_per_atom": 41, "magnetic_order": "none"}, "run_times": {"this_property": ["Our DFT code, r²SCAN single point with Bader charges (12 atoms, 360 k-points): 65 s on 4 vCPUs (AMD EPYC)."]}}